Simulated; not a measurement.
{"formula": "InCrS3", "space_group": "P2_1/m", "property": "orbital make-up of the electronic states", "method": {"name": "r²SCAN+rVV10, with Löwdin's projections of the states", "program": "our DFT code", "known_error": "In our tests on 61 crystals, our DFT code and VASP agreed within 0.05 eV on a centre and 1 point on a share nine times in ten, but another choice of orbitals often changes a share by 10 to 60% of itself, and typically moves a centre by 0.1 eV, or by 0.3 for an early metal's d and 0.7 for a metal's p."}, "notes": ["Our DFT code projects the states on free atoms' orbitals, made orthogonal by Löwdin's method, and our own script averages over energy, so counts and shares are approximate.", "A shell's centre is the mean energy of the middle 80% of its filled states, over all its element's atoms, and its marks are the means around their 10% and 90% points. Its count includes its share of the bonds, so a formally empty shell has one too.", "Energies are from the valence-band top, and states are counted down to −17 eV. A shell may have gaps between its marks, so its centre is a mean and needn't be a level. Weight in a distant band can pull a mark far out, and the centre too.", "The shares of the highest filled and the lowest empty state are means over any states that are degenerate with them. Those within 0.3 eV can differ, since a flatter band nearby can outweigh that state.", "The rest of the states lies in shells that aren't named, such as most elements' outer s, or in no orbital, as between the atoms. Most metals' empty p shells aren't projected on, so their neighbours' counts and shares take in part of that weight.", "These states are calculated without spin–orbit coupling, which would split In 5p.", "The remaining notes are on the crystal's structure and ground state.", "Without a U, the gap in r²SCAN+rVV10 of a compound with moments on an open d shell can be several times too narrow.", "r²SCAN+rVV10 can choose the wrong magnetic order, or give one to a crystal that really has none."], "caution": "The crystal's structure or ground state is in some doubt; see the notes after the results.", "structure": {"cell": {"a": 6.442, "b": 3.627, "c": 8.591, "beta": 90.7}, "sites": [["In", "2e", 0.0959, 0.25, 0.2317], ["Cr", "2e", 0.4165, 0.25, 0.8382], ["S", "2e", 0.1208, 0.25, 0.6659], ["S", "2e", 0.4585, 0.25, 0.3177], ["S", "2e", 0.7327, 0.25, -0.0015]], "relaxed_in": "r²SCAN+rVV10", "starting_structure": "a calculated one from the Alexandria database"}, "values": {"filled_shells": {"In 5s": {"electrons_per_atom": 1.0, "centre_eV": -6.22, "lower_mark_eV": -13.0, "upper_mark_eV": -2.4}, "In 5p": {"electrons_per_atom": 1.5, "centre_eV": null, "lower_mark_eV": null, "upper_mark_eV": -1.6}, "Cr 3d": {"electrons_per_atom": 4.7, "centre_eV": -2.15, "lower_mark_eV": -5.2, "upper_mark_eV": -0.8}, "S 3p": {"electrons_per_atom": 4.6, "centre_eV": -2.77, "lower_mark_eV": -5.2, "upper_mark_eV": -0.9}}, "shares_within_0.3_eV_of_the_valence_band_top_percent": {"S 3p": 82, "Cr 3d": 13, "In 5p": 1, "the rest": 3}, "shares_within_0.3_eV_of_the_conduction_band_bottom_percent": {"Cr 3d": 36, "S 3p": 28, "In 5s": 19, "In 5p": 10, "the rest": 8}, "shares_of_the_highest_filled_state_percent": {"S 3p": 90, "Cr 3d": 7, "the rest": 2}, "shares_of_the_lowest_empty_state_percent": {"Cr 3d": 45, "S 3p": 25, "In 5s": 13, "In 5p": 10, "the rest": 8}}, "ground_state": {"method": "r²SCAN+rVV10", "program": "our DFT code", "energy_above_hull_meV_per_atom": 71, "magnetic_order": "antiferromagnetic"}, "notes_on_the_results": {"notes": ["Part of In 5p lies far down, among the s bands, which pull its lower mark down to −13.2 eV, and can pull its centre too, which comes out at −6.69 eV, so neither is given as a value.", "The remaining notes are on the crystal's structure and ground state.", "The crystal's relaxation moved far from the starting structure."]}, "run_times": {"this_property": ["Our DFT code, r²SCAN+rVV10 single point with density of states (20 atoms, 63 k-points, 540-point k-mesh for the density of states, spin-polarised): 60 s on 16 vCPUs (AMD EPYC)."]}}